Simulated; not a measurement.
{"formula": "Ca2MgSn2", "space_group": "P4/mbm", "property": "electric field gradients and quadrupole couplings", "method": {"name": "r²SCAN", "program": "dft", "known_error": "In our tests on 74 crystals, none a known magnet or with a U, 83 quadrupole couplings lay typically 10% from the measured ones, but small ones can be far off, and in four salts with nearly degenerate d orbitals Fe's Mössbauer splittings were mostly 1.6 to 3 times too large."}, "notes": ["The gradients are for atoms at rest. Vzz is the tensor's principal value of largest size. A coupling is the size of eQVzz/h, for the isotope's tabulated quadrupole moment Q (Stone, IAEA, INDC(NDS)-0833, 2021).", "Spin–orbit coupling is left out, which can move the gradients at and beside Sn. In our tests it moved some heavy elements' by next to nothing, and Bi's in Bi₂Se₃ by over half.", "The gradients are those of the magnetic state, whose order, uneven filling of the orbitals or slight distortion can give a site a gradient or an asymmetry that the structure's symmetry forbids. Where it makes a site's atoms differ, the largest is given. An NQR line leaves out the hyperfine field of that order, which would split it."], "caution": "Some of these results are doubtful; see the notes after them.", "structure": {"cell": {"a": 7.71, "c": 4.813}, "sites": [["Ca", "4g", 0.1681, 0.6681, 0], ["Mg", "2b", 0, 0, 0.5], ["Sn", "4h", 0.3661, 0.8661, 0.5]], "relaxed_in": "r²SCAN", "starting_structure": "a calculated one from the Alexandria database"}, "values": {"sites": {"Ca": {"Vzz_1e21_V_per_m2": 1.56, "asymmetry": 0.03, "isotope": "43Ca", "quadrupole_coupling_size_MHz": 1.54, "highest_NQR_line_MHz": 0.33}, "Mg": {"Vzz_1e21_V_per_m2": 1.52, "asymmetry": 0.0, "Vzz_axis": "along c", "isotope": "25Mg", "quadrupole_coupling_size_MHz": 7.3, "highest_NQR_line_MHz": 2.19}, "Sn": {"Vzz_1e21_V_per_m2": -16.5, "asymmetry": 0.52}}}, "ground_state": {"method": "r²SCAN", "program": "dft", "energy_above_hull_meV_per_atom": 82, "magnetic_order": "ferromagnetic"}, "notes_on_the_results": {"notes": ["At Ca and Sn, a coarser mesh of k-points may change the gradient by up to a quarter, or by 0.04 × 10²¹ V/m² where it is small.", "The remaining notes are on the crystal's structure and ground state.", "DFT often gives a metal weak moments that the real one lacks, so this one's may not be real."]}, "run_times": {"this_property": ["r²SCAN single point with electric field gradients, 2 runs (10 atoms, spin-polarised): 40 s (648 k-points) and 68 s (1,408 k-points) on 16 vCPUs (AMD EPYC)."]}}